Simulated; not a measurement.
{"material": "amorphous Ti₀.₉Sn₀.₁O₁.₇₁N₀.₁₉ on GaN", "family": "amorphous insulators on GaN and silicon carbide", "design": {"channel": "GaN", "host": "Ti", "guest": "Sn", "share": 0.1, "nitrogen": 0.1}, "what": "one periodic stack of amorphous Ti₀.₉Sn₀.₁O₁.₇₁N₀.₁₉ and GaN(0001), with two interfaces", "formula": "Ga120Sn4Ti35H18N128O75", "method": "Quenched from the melt with the learned potential PET-MAD, and partly relaxed in r²SCAN with the channel's inner planes held. The barriers use this stack's line-up, HSE06 edges for the channel, and dielectric-dependent PBE0 edges for the vibrating glass. The channel is two mirrored halves, whose backs are capped with hydrogen and face each other across a gap.", "check_against_measurements": {"summary": "Barriers for holes were compared with 18 photoemission values from three groups, mostly of simple oxides on GaN. A change of insulator within one group's values was 0.63 eV off, against 1.03 eV for predicting no change, but among the metal oxides alone it was hardly better than predicting no change. Barriers for electrons failed the same check (1.6 eV off, no better than no change), and oxynitrides, the interface's own dipole and the other properties are unchecked.", "properties": {"barrier for holes": {"bar": "missed, with an error in a change of 0.63 eV, where 0.5 was allowed and predicting no change gives 1.03", "least_change_taken_as_resolved": "0.65 eV"}}, "failed": {"barrier for electrons": "an error in a change of 1.63 eV, against a bar of 0.50 and 1.60 for predicting no change"}}, "known_limit": "Against 12 measured cases on GaN and SiC, ten of this method's conduction edges were within about 0.8 eV, as often high as low. MgO's was about 3 eV too low, and that of an oxide of Al and Ti 1.5 eV too high. So a change in the barrier for electrons between insulators was no better than predicting none.", "caveats": ["By our own rule, a cell is partly crystallised if its cations' strongest Bragg peak is over half a perfect crystal's. Glassy ones have 0.15 to 0.4 of it, and some lie between.", "The hybrid's gaps of these glasses can miss those of real films by about 2 eV either way. Silica's is 9.9 eV against a measured 8.9 (Afanas'ev and Stesmans, 2000), and MgO's barriers on GaN are 2.3 eV for holes and 0.1 for electrons, against a measured 1.2 and 2.8 (Supardan and colleagues, 2019)."], "against_photoemission": "This very pair wasn't compared. In the check's TiO₂ on GaN, the insulator's conduction edge over the channel's valence edge is 0.53 eV above one group's measured value, and the barrier for holes is 0.34 eV above one group's measured value. Nitrogen moves the valence edge, and this design may miss by another amount.", "quench_ps": 13.8, "partly_crystallised": false, "strongest_bragg_peak_of_the_cations": 0.33, "barriers_ev": {"electrons": 0.051, "holes": 0.587}, "r2scan_gap_at_one_k_point_ev": 2.15, "largest_force_left_ev_angstrom": 0.082, "structure_from_learned_potential": {"lattice_angstrom": [[9.567, 5.524, 0.0], [-9.567, 5.524, 0.0], [0.0, 0.0, 45.758]], "sites_fractional": [["Ga", 0.0013, 0.505, 0.6114], ["Ga", 0.1628, 0.8364, 0.6126], ["Ga", 0.9986, 0.007, 0.6132], ["Ga", 0.167, 0.3386, 0.6122], ["Ga", 0.3321, 0.6698, 0.6111], ["Ga", 0.3314, 0.1707, 0.6147], ["Ga", 0.4993, 0.5042, 0.6146], ["Ga", 0.6648, 0.8379, 0.613], ["Ga", 0.4985, 0.0053, 0.613], ["Ga", 0.6653, 0.3386, 0.6128], ["Ga", 0.8307, 0.6724, 0.6139], ["Ga", 0.8321, 0.173, 0.6131], ["N", 0.1667, 0.6714, 0.5981], ["N", 0.3295, 0.0036, 0.5994], ["N", 0.1662, 0.1705, 0.5992], ["N", 0.3344, 0.5032, 0.5985], ["N", 0.4988, 0.838, 0.599], ["N", 0.4991, 0.3381, 0.5993], ["N", 0.6641, 0.6697, 0.5993], ["N", 0.83, 0.0052, 0.5992], ["N", 0.6668, 0.1729, 0.5987], ["N", 0.833, 0.5061, 0.5996], ["N", 0.9953, 0.8384, 0.599], ["N", 0.0005, 0.3373, 0.5983], ["Ga", 0.1668, 0.6675, 0.556], ["Ga", 0.3328, 0.0008, 0.5569], ["Ga", 0.1669, 0.1668, 0.5567], ["Ga", 0.334, 0.5, 0.5563], ["Ga", 0.5003, 0.8343, 0.5565], ["Ga", 0.4996, 0.3339, 0.5569], ["Ga", 0.6661, 0.6665, 0.5568], ["Ga", 0.8329, 0.0006, 0.5567], ["Ga", 0.6669, 0.1675, 0.5565], ["Ga", 0.8329, 0.5008, 0.5567], ["Ga", 0.999, 0.8339, 0.5567], ["Ga", 0.0001, 0.3334, 0.5562], ["N", 0.0, 0.5, 0.5424], ["N", 0.1667, 0.8333, 0.5424], ["N", 0.0, 0.0, 0.5424], ["N", 0.1667, 0.3333, 0.5424], ["N", 0.3333, 0.6667, 0.5424], ["N", 0.3333, 0.1667, 0.5424], ["N", 0.5, 0.5, 0.5424], ["N", 0.6667, 0.8333, 0.5424], ["N", 0.5, 0.0, 0.5424], ["N", 0.6667, 0.3333, 0.5424], ["N", 0.8333, 0.6667, 0.5424], ["N", 0.8333, 0.1667, 0.5424], ["Ga", 0.0, 0.5, 0.4997], ["Ga", 0.1667, 0.8333, 0.4997], ["Ga", 0.0, 0.0, 0.4997], ["Ga", 0.1667, 0.3333, 0.4997], ["Ga", 0.3333, 0.6667, 0.4997], ["Ga", 0.3333, 0.1667, 0.4997], ["Ga", 0.5, 0.5, 0.4997], ["Ga", 0.6667, 0.8333, 0.4997], ["Ga", 0.5, 0.0, 0.4997], ["Ga", 0.6667, 0.3333, 0.4997], ["Ga", 0.8333, 0.6667, 0.4997], ["Ga", 0.8333, 0.1667, 0.4997], ["N", 0.1667, 0.6667, 0.4857], ["N", 0.3333, 1.0, 0.4857], ["N", 0.1667, 0.1667, 0.4857], ["N", 0.3333, 0.5, 0.4857], ["N", 0.5, 0.8333, 0.4857], ["N", 0.5, 0.3333, 0.4857], ["N", 0.6667, 0.6667, 0.4857], ["N", 0.8333, 1.0, 0.4857], ["N", 0.6667, 0.1667, 0.4857], ["N", 0.8333, 0.5, 0.4857], ["N", 0.0, 0.8333, 0.4857], ["N", 1.0, 0.3333, 0.4857], ["Ga", 0.1667, 0.6667, 0.4429], ["Ga", 0.3333, 1.0, 0.4429], ["Ga", 0.1667, 0.1667, 0.4429], ["Ga", 0.3333, 0.5, 0.4429], ["Ga", 0.5, 0.8333, 0.4429], ["Ga", 0.5, 0.3333, 0.4429], ["Ga", 0.6667, 0.6667, 0.4429], ["Ga", 0.8333, 1.0, 0.4429], ["Ga", 0.6667, 0.1667, 0.4429], ["Ga", 0.8333, 0.5, 0.4429], ["Ga", 0.0, 0.8333, 0.4429], ["Ga", 1.0, 0.3333, 0.4429], ["N", 0.0, 0.5, 0.4289], ["N", 0.1667, 0.8333, 0.4289], ["N", 0.0, 0.0, 0.4289], ["N", 0.1667, 0.3333, 0.4289], ["N", 0.3333, 0.6667, 0.4289], ["N", 0.3333, 0.1667, 0.4289], ["N", 0.5, 0.5, 0.4289], ["N", 0.6667, 0.8333, 0.4289], ["N", 0.5, 0.0, 0.4289], ["N", 0.6667, 0.3333, 0.4289], ["N", 0.8333, 0.6667, 0.4289], ["N", 0.8333, 0.1667, 0.4289], ["Ga", 0.0, 0.5, 0.3861], ["Ga", 0.1667, 0.8333, 0.3861], ["Ga", 0.0, 0.0, 0.3861], ["Ga", 0.1667, 0.3333, 0.3861], ["Ga", 0.3333, 0.6667, 0.3861], ["Ga", 0.3333, 0.1667, 0.3861], ["Ga", 0.5, 0.5, 0.3861], ["Ga", 0.6667, 0.8333, 0.3861], ["Ga", 0.5, 0.0, 0.3861], ["Ga", 0.6667, 0.3333, 0.3861], ["Ga", 0.8333, 0.6667, 0.3861], ["Ga", 0.8333, 0.1667, 0.3861], ["N", 0.1667, 0.6667, 0.3721], ["N", 0.3333, 1.0, 0.3721], ["N", 0.1667, 0.1667, 0.3721], ["N", 0.3333, 0.5, 0.3721], ["N", 0.5, 0.8333, 0.3721], ["N", 0.5, 0.3333, 0.3721], ["N", 0.6667, 0.6667, 0.3721], ["N", 0.8333, 1.0, 0.3721], ["N", 0.6667, 0.1667, 0.3721], ["N", 0.8333, 0.5, 0.3721], ["N", 0.0, 0.8333, 0.3721], ["N", 1.0, 0.3333, 0.3721], ["H", 0.3333, 1.0, 0.3499], ["H", 0.1667, 0.1667, 0.3499], ["H", 0.3333, 0.5, 0.3499], ["H", 0.5, 0.8333, 0.3499], ["H", 0.6667, 0.6667, 0.3499], ["H", 0.6667, 0.1667, 0.3499], ["H", 0.8333, 0.5, 0.3499], ["H", 0.0, 0.8333, 0.3499], ["H", 1.0, 0.3333, 0.3499], ["Ga", 0.9976, 0.4967, 0.0011], ["Ga", 0.1609, 0.8274, 0.002], ["Ga", 0.9994, 0.0023, 0.9974], ["Ga", 0.1667, 0.3336, 0.9981], ["Ga", 0.3337, 0.6651, 0.0005], ["Ga", 0.3299, 0.1598, 0.0014], ["Ga", 0.4959, 0.496, 0.9997], ["Ga", 0.6637, 0.8286, 0.9997], ["Ga", 0.4972, 0.9969, 0.0017], ["Ga", 0.6629, 0.3313, 0.0004], ["Ga", 0.8294, 0.6637, 0.0002], ["Ga", 0.8257, 0.1588, 0.9997], ["N", 0.1662, 0.6636, 0.0147], ["N", 0.3289, 0.9939, 0.0148], ["N", 0.1655, 0.1667, 0.0131], ["N", 0.3301, 0.4966, 0.0142], ["N", 0.4984, 0.8311, 0.0148], ["N", 0.4948, 0.3291, 0.0147], ["N", 0.6624, 0.6619, 0.0144], ["N", 0.8327, 0.996, 0.0137], ["N", 0.663, 0.1653, 0.0144], ["N", 0.83, 0.4965, 0.0146], ["N", 0.9971, 0.8352, 0.0136], ["N", 0.9961, 0.3268, 0.0124], ["Ga", 0.1672, 0.6663, 0.0571], ["Ga", 0.3331, 0.9994, 0.0573], ["Ga", 0.1661, 0.1667, 0.0561], ["Ga", 0.333, 0.4992, 0.0565], ["Ga", 0.5001, 0.8327, 0.0569], ["Ga", 0.4996, 0.3333, 0.0569], ["Ga", 0.666, 0.6661, 0.0566], ["Ga", 0.8336, 0.9992, 0.0562], ["Ga", 0.6666, 0.1669, 0.0569], ["Ga", 0.8327, 0.4997, 0.0568], ["Ga", 0.9992, 0.8342, 0.0564], ["Ga", 0.9998, 0.332, 0.056], ["N", 0.0, 0.5, 0.0707], ["N", 0.1667, 0.8333, 0.0707], ["N", 0.0, 0.0, 0.0707], ["N", 0.1667, 0.3333, 0.0707], ["N", 0.3333, 0.6667, 0.0707], ["N", 0.3333, 0.1667, 0.0707], ["N", 0.5, 0.5, 0.0707], ["N", 0.6667, 0.8333, 0.0707], ["N", 0.5, 0.0, 0.0707], ["N", 0.6667, 0.3333, 0.0707], ["N", 0.8333, 0.6667, 0.0707], ["N", 0.8333, 0.1667, 0.0707], ["Ga", 0.0, 0.5, 0.1135], ["Ga", 0.1667, 0.8333, 0.1135], ["Ga", 0.0, 0.0, 0.1135], ["Ga", 0.1667, 0.3333, 0.1135], ["Ga", 0.3333, 0.6667, 0.1135], ["Ga", 0.3333, 0.1667, 0.1135], ["Ga", 0.5, 0.5, 0.1135], ["Ga", 0.6667, 0.8333, 0.1135], ["Ga", 0.5, 0.0, 0.1135], ["Ga", 0.6667, 0.3333, 0.1135], ["Ga", 0.8333, 0.6667, 0.1135], ["Ga", 0.8333, 0.1667, 0.1135], ["N", 0.1667, 0.6667, 0.1275], ["N", 0.3333, 1.0, 0.1275], ["N", 0.1667, 0.1667, 0.1275], ["N", 0.3333, 0.5, 0.1275], ["N", 0.5, 0.8333, 0.1275], ["N", 0.5, 0.3333, 0.1275], ["N", 0.6667, 0.6667, 0.1275], ["N", 0.8333, 1.0, 0.1275], ["N", 0.6667, 0.1667, 0.1275], ["N", 0.8333, 0.5, 0.1275], ["N", 0.0, 0.8333, 0.1275], ["N", 1.0, 0.3333, 0.1275], ["Ga", 0.1667, 0.6667, 0.1703], ["Ga", 0.3333, 1.0, 0.1703], ["Ga", 0.1667, 0.1667, 0.1703], ["Ga", 0.3333, 0.5, 0.1703], ["Ga", 0.5, 0.8333, 0.1703], ["Ga", 0.5, 0.3333, 0.1703], ["Ga", 0.6667, 0.6667, 0.1703], ["Ga", 0.8333, 1.0, 0.1703], ["Ga", 0.6667, 0.1667, 0.1703], ["Ga", 0.8333, 0.5, 0.1703], ["Ga", 0.0, 0.8333, 0.1703], ["Ga", 1.0, 0.3333, 0.1703], ["N", 0.0, 0.5, 0.1843], ["N", 0.1667, 0.8333, 0.1843], ["N", 0.0, 0.0, 0.1843], ["N", 0.1667, 0.3333, 0.1843], ["N", 0.3333, 0.6667, 0.1843], ["N", 0.3333, 0.1667, 0.1843], ["N", 0.5, 0.5, 0.1843], ["N", 0.6667, 0.8333, 0.1843], ["N", 0.5, 0.0, 0.1843], ["N", 0.6667, 0.3333, 0.1843], ["N", 0.8333, 0.6667, 0.1843], ["N", 0.8333, 0.1667, 0.1843], ["Ga", 0.0, 0.5, 0.227], ["Ga", 0.1667, 0.8333, 0.227], ["Ga", 0.0, 0.0, 0.227], ["Ga", 0.1667, 0.3333, 0.227], ["Ga", 0.3333, 0.6667, 0.227], ["Ga", 0.3333, 0.1667, 0.227], ["Ga", 0.5, 0.5, 0.227], ["Ga", 0.6667, 0.8333, 0.227], ["Ga", 0.5, 0.0, 0.227], ["Ga", 0.6667, 0.3333, 0.227], ["Ga", 0.8333, 0.6667, 0.227], ["Ga", 0.8333, 0.1667, 0.227], ["N", 0.1667, 0.6667, 0.241], ["N", 0.3333, 1.0, 0.241], ["N", 0.1667, 0.1667, 0.241], ["N", 0.3333, 0.5, 0.241], ["N", 0.5, 0.8333, 0.241], ["N", 0.5, 0.3333, 0.241], ["N", 0.6667, 0.6667, 0.241], ["N", 0.8333, 1.0, 0.241], ["N", 0.6667, 0.1667, 0.241], ["N", 0.8333, 0.5, 0.241], ["N", 0.0, 0.8333, 0.241], ["N", 1.0, 0.3333, 0.241], ["H", 0.3333, 1.0, 0.2633], ["H", 0.1667, 0.1667, 0.2633], ["H", 0.3333, 0.5, 0.2633], ["H", 0.5, 0.8333, 0.2633], ["H", 0.6667, 0.6667, 0.2633], ["H", 0.6667, 0.1667, 0.2633], ["H", 0.8333, 0.5, 0.2633], ["H", 0.0, 0.8333, 0.2633], ["H", 1.0, 0.3333, 0.2633], ["O", 0.5187, 0.1965, 0.8646], ["O", 0.7074, 0.2471, 0.7027], ["O", 0.9479, 0.689, 0.7593], ["Ti", 0.6771, 0.5304, 0.6875], ["O", 0.84, 0.2949, 0.8733], ["N", 0.6326, 0.1161, 0.904], ["Ti", 0.3215, 0.335, 0.6765], ["Ti", 0.9083, 0.6448, 0.8801], ["O", 0.527, 0.2498, 0.7554], ["Ti", 0.005, 0.1811, 0.6813], ["O", 0.6678, 0.3449, 0.6541], ["N", 0.8361, 0.67, 0.959], ["Ti", 0.6396, 0.9724, 0.9414], ["Ti", 0.8024, 0.5262, 0.7699], ["N", 0.4893, 0.4837, 0.9575], ["O", 0.4617, 0.0731, 0.7126], ["O", 0.5641, 0.7156, 0.7931], ["Ti", 0.9915, 0.4303, 0.9009], ["Ti", 0.2068, 0.4724, 0.8339], ["Ti", 0.5294, 0.5589, 0.8095], ["N", 0.3474, 0.2025, 0.6557], ["O", 0.7255, 0.9463, 0.9079], ["O", 0.2044, 0.0937, 0.8552], ["Sn", 0.6667, 0.6675, 0.9395], ["O", 0.4235, 0.3823, 0.8604], ["Ti", 0.4806, 0.3168, 0.9441], ["O", 0.1486, 0.8183, 0.9608], ["N", 0.644, 0.8197, 0.9588], ["O", 0.6572, 0.825, 0.6534], ["O", 0.9625, 0.2568, 0.9179], ["O", 0.0066, 0.3563, 0.6953], ["Ti", 0.8781, 0.4335, 0.8372], ["O", 0.496, 0.3697, 0.7014], ["Ti", 0.6239, 0.8607, 0.7678], ["O", 0.1677, 0.2214, 0.6995], ["O", 0.3517, 0.0717, 0.9039], ["O", 0.8428, 0.5206, 0.6905], ["O", 0.3296, 0.6516, 0.6515], ["O", 0.9699, 0.2019, 0.7695], ["O", 0.0076, 0.5074, 0.6519], ["O", 0.4939, 0.5126, 0.6556], ["O", 0.6216, 0.4939, 0.7844], ["O", 0.7708, 0.113, 0.9615], ["O", 0.4773, 0.9705, 0.9609], ["O", 0.5529, 0.3662, 0.9056], ["Ti", 0.6726, 0.2952, 0.8896], ["Ti", 0.9815, 0.3672, 0.7743], ["Ti", 0.5705, 0.5391, 0.8788], ["O", 0.7552, 0.4691, 0.8602], ["O", 0.4301, 0.743, 0.7494], ["O", 0.8613, 0.4803, 0.9132], ["Ti", 0.2194, 0.6902, 0.8814], ["O", 0.5066, 0.0222, 0.652], ["Sn", 0.5007, 0.1702, 0.6736], ["O", 0.3393, 0.1392, 0.9606], ["O", 0.1823, 0.3497, 0.9564], ["O", 0.3919, 0.4533, 0.7538], ["O", 0.5858, 0.0098, 0.7508], ["O", 0.054, 0.4428, 0.8113], ["O", 0.7822, 0.2586, 0.8161], ["O", 0.87, 0.5312, 0.806], ["Ti", 0.4683, 0.0084, 0.8792], ["Ti", 0.9744, 0.6448, 0.9427], ["O", 0.9778, 0.0236, 0.6528], ["O", 0.5514, 0.9843, 0.8463], ["Ti", 0.824, 0.1142, 0.8927], ["O", 0.0269, 0.058, 0.9575], ["O", 0.6551, 0.684, 0.6969], ["O", 0.8705, 0.0365, 0.7004], ["O", 0.8155, 0.36, 0.7578], ["Sn", 0.8334, 0.8598, 0.679], ["O", 0.7331, 0.9935, 0.7962], ["Ti", 0.3544, 0.2221, 0.8806], ["O", 0.2499, 0.86, 0.7416], ["Ti", 0.6375, 0.1923, 0.7391], ["O", 0.1201, 0.3033, 0.8535], ["N", 0.0269, 0.5569, 0.8651], ["O", 0.1326, 0.4822, 0.7534], ["Ti", 0.1464, 0.9087, 0.8387], ["N", 0.3274, 0.534, 0.7003], ["O", 0.6277, 0.322, 0.9606], ["Ti", 0.9344, 0.024, 0.7778], ["O", 0.3347, 0.4689, 0.8114], ["O", 0.4731, 0.8262, 0.6963], ["O", 0.6137, 0.6306, 0.8443], ["O", 0.82, 0.68, 0.6548], ["O", 0.1227, 0.8107, 0.6512], ["Ti", 0.3149, 0.5188, 0.9346], ["O", 0.7493, 0.6527, 0.8991], ["Ti", 0.4863, 0.6899, 0.6769], ["Ti", 0.4176, 0.8952, 0.7267], ["O", 0.9992, 0.0819, 0.8929], ["O", 0.3668, 0.8488, 0.9063], ["O", 0.1438, 0.6551, 0.6973], ["O", 0.6985, 0.5237, 0.7319], ["O", 0.9713, 0.8168, 0.6999], ["O", 0.1757, 0.346, 0.6528], ["O", 0.0589, 0.7379, 0.9063], ["Ti", 0.108, 0.8583, 0.7622], ["O", 0.9744, 0.7851, 0.8528], ["O", 0.8423, 0.0748, 0.8529], ["O", 0.2655, 0.8729, 0.8574], ["O", 0.7807, 0.8803, 0.7546], ["N", 0.1863, 0.5424, 0.9085], ["Ti", 0.0874, 0.185, 0.9295], ["O", 0.8537, 0.214, 0.6529], ["O", 0.484, 0.5918, 0.9064], ["O", 0.0064, 0.5231, 0.9618], ["O", 0.3013, 0.6374, 0.8533], ["O", 0.0626, 0.9961, 0.7593], ["O", 0.9972, 0.0287, 0.8158], ["Sn", 0.314, 0.9537, 0.9386], ["Ti", 0.0391, 0.1175, 0.8528], ["Ti", 0.3145, 0.5532, 0.7408], ["O", 0.3364, 0.6427, 0.9603], ["Ti", 0.5228, 0.4058, 0.744], ["O", 0.1608, 0.8793, 0.8003], ["Ti", 0.857, 0.3554, 0.6761], ["Ti", 0.7159, 0.0809, 0.8276], ["O", 0.2706, 0.2612, 0.9123], ["Ti", 0.1722, 0.5317, 0.6786], ["Ti", 0.0117, 0.7028, 0.6797]]}, "structure_after_r2scan": {"lattice_angstrom": [[9.567, 5.524, 0.0], [-9.567, 5.524, 0.0], [0.0, 0.0, 45.758]], "sites_fractional": [["Ga", 0.0055, 0.5046, 0.6113], ["Ga", 0.1664, 0.8366, 0.6124], ["Ga", 0.0017, 0.0062, 0.613], ["Ga", 0.1702, 0.3376, 0.6118], ["Ga", 0.3353, 0.6697, 0.6111], ["Ga", 0.3348, 0.1704, 0.6145], ["Ga", 0.5015, 0.5036, 0.6139], ["Ga", 0.6685, 0.8376, 0.6129], ["Ga", 0.502, 0.0057, 0.6132], ["Ga", 0.6689, 0.3393, 0.6131], ["Ga", 0.8344, 0.6717, 0.6138], ["Ga", 0.8354, 0.1727, 0.613], ["N", 0.1702, 0.6714, 0.5982], ["N", 0.3331, 0.0037, 0.5994], ["N", 0.1693, 0.1699, 0.5992], ["N", 0.3365, 0.503, 0.5983], ["N", 0.5023, 0.8382, 0.5993], ["N", 0.5025, 0.338, 0.5993], ["N", 0.6676, 0.6694, 0.5993], ["N", 0.8334, 0.005, 0.5993], ["N", 0.6702, 0.1736, 0.599], ["N", 0.8369, 0.5057, 0.5998], ["N", 0.9988, 0.838, 0.5992], ["N", 0.0037, 0.3369, 0.5984], ["Ga", 0.1673, 0.6675, 0.5559], ["Ga", 0.3333, 0.0009, 0.5568], ["Ga", 0.1674, 0.1668, 0.5566], ["Ga", 0.3341, 0.5001, 0.5561], ["Ga", 0.5007, 0.8345, 0.5565], ["Ga", 0.5002, 0.3339, 0.5568], ["Ga", 0.6666, 0.6666, 0.5567], ["Ga", 0.8333, 0.0007, 0.5566], ["Ga", 0.6673, 0.1677, 0.5566], ["Ga", 0.8333, 0.5008, 0.5567], ["Ga", 0.9994, 0.8338, 0.5566], ["Ga", 0.0005, 0.3334, 0.5561], ["N", 0.0, 0.5, 0.5424], ["N", 0.1667, 0.8333, 0.5424], ["N", 0.0, 0.0, 0.5424], ["N", 0.1667, 0.3333, 0.5424], ["N", 0.3333, 0.6667, 0.5424], ["N", 0.3333, 0.1667, 0.5424], ["N", 0.5, 0.5, 0.5424], ["N", 0.6667, 0.8333, 0.5424], ["N", 0.5, 0.0, 0.5424], ["N", 0.6667, 0.3333, 0.5424], ["N", 0.8333, 0.6667, 0.5424], ["N", 0.8333, 0.1667, 0.5424], ["Ga", 0.0, 0.5, 0.4997], ["Ga", 0.1667, 0.8333, 0.4997], ["Ga", 0.0, 0.0, 0.4997], ["Ga", 0.1667, 0.3333, 0.4997], ["Ga", 0.3333, 0.6667, 0.4997], ["Ga", 0.3333, 0.1667, 0.4997], ["Ga", 0.5, 0.5, 0.4997], ["Ga", 0.6667, 0.8333, 0.4997], ["Ga", 0.5, 0.0, 0.4997], ["Ga", 0.6667, 0.3333, 0.4997], ["Ga", 0.8333, 0.6667, 0.4997], ["Ga", 0.8333, 0.1667, 0.4997], ["N", 0.1667, 0.6667, 0.4857], ["N", 0.3333, 1.0, 0.4857], ["N", 0.1667, 0.1667, 0.4857], ["N", 0.3333, 0.5, 0.4857], ["N", 0.5, 0.8333, 0.4857], ["N", 0.5, 0.3333, 0.4857], ["N", 0.6667, 0.6667, 0.4857], ["N", 0.8333, 1.0, 0.4857], ["N", 0.6667, 0.1667, 0.4857], ["N", 0.8333, 0.5, 0.4857], ["N", 0.0, 0.8333, 0.4857], ["N", 1.0, 0.3333, 0.4857], ["Ga", 0.1667, 0.6667, 0.4429], ["Ga", 0.3333, 1.0, 0.4429], ["Ga", 0.1667, 0.1667, 0.4429], ["Ga", 0.3333, 0.5, 0.4429], ["Ga", 0.5, 0.8333, 0.4429], ["Ga", 0.5, 0.3333, 0.4429], ["Ga", 0.6667, 0.6667, 0.4429], ["Ga", 0.8333, 1.0, 0.4429], ["Ga", 0.6667, 0.1667, 0.4429], ["Ga", 0.8333, 0.5, 0.4429], ["Ga", 0.0, 0.8333, 0.4429], ["Ga", 1.0, 0.3333, 0.4429], ["N", 0.0, 0.5, 0.4289], ["N", 0.1667, 0.8333, 0.4289], ["N", 0.0, 0.0, 0.4289], ["N", 0.1667, 0.3333, 0.4289], ["N", 0.3333, 0.6667, 0.4289], ["N", 0.3333, 0.1667, 0.4289], ["N", 0.5, 0.5, 0.4289], ["N", 0.6667, 0.8333, 0.4289], ["N", 0.5, 0.0, 0.4289], ["N", 0.6667, 0.3333, 0.4289], ["N", 0.8333, 0.6667, 0.4289], ["N", 0.8333, 0.1667, 0.4289], ["Ga", 0.0, 0.5, 0.3861], ["Ga", 0.1667, 0.8333, 0.3861], ["Ga", 0.0, 0.0, 0.3861], ["Ga", 0.1667, 0.3333, 0.3861], ["Ga", 0.3333, 0.6667, 0.3861], ["Ga", 0.3333, 0.1667, 0.3861], ["Ga", 0.5, 0.5, 0.3861], ["Ga", 0.6667, 0.8333, 0.3861], ["Ga", 0.5, 0.0, 0.3861], ["Ga", 0.6667, 0.3333, 0.3861], ["Ga", 0.8333, 0.6667, 0.3861], ["Ga", 0.8333, 0.1667, 0.3861], ["N", 0.1667, 0.6667, 0.3721], ["N", 0.3333, 1.0, 0.3721], ["N", 0.1667, 0.1667, 0.3721], ["N", 0.3333, 0.5, 0.3721], ["N", 0.5, 0.8333, 0.3721], ["N", 0.5, 0.3333, 0.3721], ["N", 0.6667, 0.6667, 0.3721], ["N", 0.8333, 1.0, 0.3721], ["N", 0.6667, 0.1667, 0.3721], ["N", 0.8333, 0.5, 0.3721], ["N", 0.0, 0.8333, 0.3721], ["N", 1.0, 0.3333, 0.3721], ["H", 0.3333, 1.0, 0.3499], ["H", 0.1667, 0.1667, 0.3499], ["H", 0.3333, 0.5, 0.3499], ["H", 0.5, 0.8333, 0.3499], ["H", 0.6667, 0.6667, 0.3499], ["H", 0.6667, 0.1667, 0.3499], ["H", 0.8333, 0.5, 0.3499], ["H", 0.0, 0.8333, 0.3499], ["H", 1.0, 0.3333, 0.3499], ["Ga", 0.9991, 0.496, 0.0011], ["Ga", 0.1626, 0.8268, 0.0022], ["Ga", 0.0012, 0.0021, 0.9978], ["Ga", 0.1684, 0.3326, 0.9984], ["Ga", 0.335, 0.6641, 0.0009], ["Ga", 0.3315, 0.1583, 0.0012], ["Ga", 0.497, 0.4947, 0.9997], ["Ga", 0.6655, 0.8275, 0.9997], ["Ga", 0.4987, 0.9957, 0.0018], ["Ga", 0.6645, 0.3304, 0.0005], ["Ga", 0.8307, 0.6628, 0.0002], ["Ga", 0.827, 0.1581, 0.0], ["N", 0.1676, 0.6629, 0.0148], ["N", 0.3305, 0.9929, 0.0149], ["N", 0.1676, 0.1661, 0.0132], ["N", 0.3315, 0.4958, 0.0143], ["N", 0.5004, 0.8303, 0.0148], ["N", 0.4962, 0.328, 0.0146], ["N", 0.6637, 0.6607, 0.0144], ["N", 0.8341, 0.9954, 0.0138], ["N", 0.6641, 0.1642, 0.0145], ["N", 0.8318, 0.4959, 0.0145], ["N", 0.9986, 0.8344, 0.0135], ["N", 0.9979, 0.3263, 0.0124], ["Ga", 0.1673, 0.6663, 0.0571], ["Ga", 0.3332, 0.9993, 0.0573], ["Ga", 0.1665, 0.1668, 0.0562], ["Ga", 0.3332, 0.4991, 0.0566], ["Ga", 0.5003, 0.8327, 0.057], ["Ga", 0.4996, 0.3332, 0.0568], ["Ga", 0.6661, 0.6659, 0.0566], ["Ga", 0.8337, 0.999, 0.0563], ["Ga", 0.6666, 0.1669, 0.0569], ["Ga", 0.8328, 0.4996, 0.0568], ["Ga", 0.9993, 0.8342, 0.0564], ["Ga", 1.0, 0.3321, 0.0561], ["N", 0.0, 0.5, 0.0707], ["N", 0.1667, 0.8333, 0.0707], ["N", 0.0, 0.0, 0.0707], ["N", 0.1667, 0.3333, 0.0707], ["N", 0.3333, 0.6667, 0.0707], ["N", 0.3333, 0.1667, 0.0707], ["N", 0.5, 0.5, 0.0707], ["N", 0.6667, 0.8333, 0.0707], ["N", 0.5, 0.0, 0.0707], ["N", 0.6667, 0.3333, 0.0707], ["N", 0.8333, 0.6667, 0.0707], ["N", 0.8333, 0.1667, 0.0707], ["Ga", 0.0, 0.5, 0.1135], ["Ga", 0.1667, 0.8333, 0.1135], ["Ga", 0.0, 0.0, 0.1135], ["Ga", 0.1667, 0.3333, 0.1135], ["Ga", 0.3333, 0.6667, 0.1135], ["Ga", 0.3333, 0.1667, 0.1135], ["Ga", 0.5, 0.5, 0.1135], ["Ga", 0.6667, 0.8333, 0.1135], ["Ga", 0.5, 0.0, 0.1135], ["Ga", 0.6667, 0.3333, 0.1135], ["Ga", 0.8333, 0.6667, 0.1135], ["Ga", 0.8333, 0.1667, 0.1135], ["N", 0.1667, 0.6667, 0.1275], ["N", 0.3333, 1.0, 0.1275], ["N", 0.1667, 0.1667, 0.1275], ["N", 0.3333, 0.5, 0.1275], ["N", 0.5, 0.8333, 0.1275], ["N", 0.5, 0.3333, 0.1275], ["N", 0.6667, 0.6667, 0.1275], ["N", 0.8333, 1.0, 0.1275], ["N", 0.6667, 0.1667, 0.1275], ["N", 0.8333, 0.5, 0.1275], ["N", 0.0, 0.8333, 0.1275], ["N", 1.0, 0.3333, 0.1275], ["Ga", 0.1667, 0.6667, 0.1703], ["Ga", 0.3333, 1.0, 0.1703], ["Ga", 0.1667, 0.1667, 0.1703], ["Ga", 0.3333, 0.5, 0.1703], ["Ga", 0.5, 0.8333, 0.1703], ["Ga", 0.5, 0.3333, 0.1703], ["Ga", 0.6667, 0.6667, 0.1703], ["Ga", 0.8333, 1.0, 0.1703], ["Ga", 0.6667, 0.1667, 0.1703], ["Ga", 0.8333, 0.5, 0.1703], ["Ga", 0.0, 0.8333, 0.1703], ["Ga", 1.0, 0.3333, 0.1703], ["N", 0.0, 0.5, 0.1843], ["N", 0.1667, 0.8333, 0.1843], ["N", 0.0, 0.0, 0.1843], ["N", 0.1667, 0.3333, 0.1843], ["N", 0.3333, 0.6667, 0.1843], ["N", 0.3333, 0.1667, 0.1843], ["N", 0.5, 0.5, 0.1843], ["N", 0.6667, 0.8333, 0.1843], ["N", 0.5, 0.0, 0.1843], ["N", 0.6667, 0.3333, 0.1843], ["N", 0.8333, 0.6667, 0.1843], ["N", 0.8333, 0.1667, 0.1843], ["Ga", 0.0, 0.5, 0.227], ["Ga", 0.1667, 0.8333, 0.227], ["Ga", 0.0, 0.0, 0.227], ["Ga", 0.1667, 0.3333, 0.227], ["Ga", 0.3333, 0.6667, 0.227], ["Ga", 0.3333, 0.1667, 0.227], ["Ga", 0.5, 0.5, 0.227], ["Ga", 0.6667, 0.8333, 0.227], ["Ga", 0.5, 0.0, 0.227], ["Ga", 0.6667, 0.3333, 0.227], ["Ga", 0.8333, 0.6667, 0.227], ["Ga", 0.8333, 0.1667, 0.227], ["N", 0.1667, 0.6667, 0.241], ["N", 0.3333, 1.0, 0.241], ["N", 0.1667, 0.1667, 0.241], ["N", 0.3333, 0.5, 0.241], ["N", 0.5, 0.8333, 0.241], ["N", 0.5, 0.3333, 0.241], ["N", 0.6667, 0.6667, 0.241], ["N", 0.8333, 1.0, 0.241], ["N", 0.6667, 0.1667, 0.241], ["N", 0.8333, 0.5, 0.241], ["N", 0.0, 0.8333, 0.241], ["N", 1.0, 0.3333, 0.241], ["H", 0.3333, 1.0, 0.2633], ["H", 0.1667, 0.1667, 0.2633], ["H", 0.3333, 0.5, 0.2633], ["H", 0.5, 0.8333, 0.2633], ["H", 0.6667, 0.6667, 0.2633], ["H", 0.6667, 0.1667, 0.2633], ["H", 0.8333, 0.5, 0.2633], ["H", 0.0, 0.8333, 0.2633], ["H", 1.0, 0.3333, 0.2633], ["O", 0.5207, 0.1883, 0.8651], ["O", 0.7208, 0.2484, 0.7027], ["O", 0.964, 0.685, 0.7593], ["Ti", 0.6936, 0.527, 0.6875], ["O", 0.8504, 0.2913, 0.875], ["N", 0.6377, 0.1141, 0.9044], ["Ti", 0.329, 0.3341, 0.6755], ["Ti", 0.913, 0.6412, 0.8803], ["O", 0.5412, 0.249, 0.7559], ["Ti", 0.016, 0.1791, 0.6815], ["O", 0.6749, 0.3496, 0.6548], ["N", 0.8355, 0.6647, 0.959], ["Ti", 0.6447, 0.9694, 0.9416], ["Ti", 0.8164, 0.5236, 0.7698], ["N", 0.4914, 0.4801, 0.9575], ["O", 0.4742, 0.0749, 0.7126], ["O", 0.5745, 0.7174, 0.7936], ["Ti", 0.9972, 0.4274, 0.9024], ["Ti", 0.2179, 0.4612, 0.8325], ["Ti", 0.5418, 0.5579, 0.8083], ["N", 0.3535, 0.2003, 0.6557], ["O", 0.7327, 0.9452, 0.9083], ["O", 0.2078, 0.0822, 0.8554], ["Sn", 0.6679, 0.6632, 0.9388], ["O", 0.425, 0.3758, 0.861], ["Ti", 0.4831, 0.3125, 0.9438], ["O", 0.1518, 0.8158, 0.961], ["N", 0.6495, 0.8172, 0.9586], ["O", 0.6656, 0.822, 0.6534], ["O", 0.9702, 0.2536, 0.9192], ["O", 0.0175, 0.355, 0.6956], ["Ti", 0.8849, 0.4273, 0.8376], ["O", 0.5089, 0.3672, 0.7011], ["Ti", 0.636, 0.8604, 0.7676], ["O", 0.1774, 0.2214, 0.6997], ["O", 0.3536, 0.0632, 0.9039], ["O", 0.8594, 0.5205, 0.6904], ["O", 0.3369, 0.6502, 0.6516], ["O", 0.9844, 0.2008, 0.7683], ["O", 0.0197, 0.5059, 0.6518], ["O", 0.4933, 0.5101, 0.6548], ["O", 0.6385, 0.4968, 0.7839], ["O", 0.7723, 0.1106, 0.9618], ["O", 0.481, 0.968, 0.9612], ["O", 0.5566, 0.3598, 0.9055], ["Ti", 0.6778, 0.2904, 0.8895], ["Ti", 0.9986, 0.367, 0.7731], ["Ti", 0.5717, 0.5326, 0.8786], ["O", 0.7619, 0.4617, 0.8602], ["O", 0.4461, 0.7442, 0.7489], ["O", 0.8669, 0.4798, 0.9137], ["Ti", 0.2276, 0.6799, 0.8803], ["O", 0.5127, 0.0253, 0.6522], ["Sn", 0.5086, 0.1736, 0.6739], ["O", 0.3439, 0.135, 0.9606], ["O", 0.189, 0.3479, 0.9568], ["O", 0.4119, 0.4582, 0.7537], ["O", 0.6002, 0.0087, 0.7494], ["O", 0.0599, 0.4291, 0.8114], ["O", 0.779, 0.2511, 0.819], ["O", 0.8831, 0.5261, 0.8062], ["Ti", 0.4755, 0.0031, 0.8799], ["Ti", 0.9762, 0.6428, 0.9428], ["O", 0.9854, 0.0204, 0.653], ["O", 0.5573, 0.9746, 0.8472], ["Ti", 0.8361, 0.1119, 0.893], ["O", 0.0307, 0.0554, 0.9577], ["O", 0.6647, 0.6783, 0.6964], ["O", 0.8809, 0.0332, 0.7009], ["O", 0.8299, 0.3568, 0.758], ["Sn", 0.842, 0.857, 0.6791], ["O", 0.7424, 0.9962, 0.7954], ["Ti", 0.3582, 0.2137, 0.8807], ["O", 0.2652, 0.8587, 0.7418], ["Ti", 0.6521, 0.1922, 0.739], ["O", 0.1317, 0.2936, 0.8526], ["N", 0.035, 0.5534, 0.8662], ["O", 0.1511, 0.4864, 0.7535], ["Ti", 0.1544, 0.8992, 0.8391], ["N", 0.3379, 0.5311, 0.7], ["O", 0.63, 0.3203, 0.9608], ["Ti", 0.9481, 0.0218, 0.7765], ["O", 0.347, 0.4604, 0.81], ["O", 0.4847, 0.8238, 0.6955], ["O", 0.6195, 0.6224, 0.8438], ["O", 0.8304, 0.6786, 0.6549], ["O", 0.1344, 0.8115, 0.6513], ["Ti", 0.3204, 0.5167, 0.9355], ["O", 0.7516, 0.6456, 0.8986], ["Ti", 0.4964, 0.6856, 0.6758], ["Ti", 0.4324, 0.8957, 0.7254], ["O", 0.0079, 0.0815, 0.8931], ["O", 0.3729, 0.8436, 0.9069], ["O", 0.1557, 0.6558, 0.6974], ["O", 0.7138, 0.52, 0.7315], ["O", 0.9794, 0.8141, 0.7002], ["O", 0.1822, 0.3409, 0.6527], ["O", 0.0565, 0.7384, 0.907], ["Ti", 0.1234, 0.8554, 0.7624], ["O", 0.98, 0.7798, 0.8523], ["O", 0.8492, 0.0695, 0.8531], ["O", 0.2714, 0.8608, 0.8579], ["O", 0.7934, 0.8763, 0.7551], ["N", 0.1919, 0.5379, 0.9091], ["Ti", 0.0953, 0.1823, 0.9297], ["O", 0.8608, 0.2113, 0.6529], ["O", 0.4896, 0.5895, 0.9066], ["O", 0.0107, 0.522, 0.9618], ["O", 0.3083, 0.6229, 0.853], ["O", 0.0782, 0.9936, 0.7593], ["O", 0.0026, 0.0252, 0.8149], ["Sn", 0.3176, 0.9465, 0.9385], ["Ti", 0.0445, 0.1081, 0.852], ["Ti", 0.3321, 0.5553, 0.7403], ["O", 0.3419, 0.6418, 0.9608], ["Ti", 0.5366, 0.4032, 0.7433], ["O", 0.1726, 0.8747, 0.8006], ["Ti", 0.8696, 0.3531, 0.6761], ["Ti", 0.7201, 0.0728, 0.8281], ["O", 0.2784, 0.2552, 0.913], ["Ti", 0.1825, 0.5323, 0.6785], ["Ti", 0.0248, 0.7043, 0.6798]]}, "definitions": "The barrier for holes is the channel's valence edge less the insulator's, and that for electrons is the insulator's conduction edge less the channel's. By our own rule, the glass's valence edge passes over one filled level for every 20 anions, which in oxides usually puts it 0.2 to 0.7 eV under the highest, and with nitrogen can put it further. Its conduction edge passes over up to as many empty levels that are spread over fewer than ten atoms.", "run_times": ["r²SCAN and HSE06 on the channel's crystal (4 atoms): 11 s on 16 vCPUs (Intel Xeon).", "melt, quench and vibrations of the glass with PET-MAD, 6 runs (107 atoms): 1,695 to 3,002 s each on 4 vCPUs (AMD EPYC).", "r²SCAN relaxation of the glass in the DFT code, 6 runs (107 atoms): 358 to 1,811 s each on 16 vCPUs (Intel Xeon).", "levels of the glass in the DFT code, once with HSE06 and twice with dielectric-dependent PBE0, 6 runs (107 atoms): 450 to 1,489 s each on 16 vCPUs (Intel Xeon).", "melt and quench of the insulator on the channel with PET-MAD, 10 runs (290 atoms): 1,040 to 1,725 s each on 16 vCPUs (AMD EPYC).", "r²SCAN relaxation of the stack in the DFT code, 10 runs (380 atoms): 795 to 1,694 s each on 16 vCPUs (Intel Xeon)."]}